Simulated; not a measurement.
{"formula": "BaMgF4", "space_group": "Cmc2_1", "property": "a first look at the mean thermal expansion and, from orthorhombic up, each axis's", "method": {"name": "quasi-harmonic phonons in a learned potential, starting from the crystal as relaxed in r²SCAN", "program": "the learned potential PET-MAD", "settings": {"potential": "PET-MAD"}, "run_in": "PET-MAD", "by_quantity": ["bulk modulus: PET-MAD, Reuss's bound at 300 K, on a structure that the potential relaxed and DFT didn't", "Grüneisen parameter: PET-MAD, quasi-harmonic to first order, on a structure that the potential relaxed and DFT didn't, at 300 K", "heat capacity: PET-MAD, quasi-harmonic to first order, at constant pressure, on a structure that the potential relaxed and DFT didn't, at 300 K", "linear thermal expansion: PET-MAD, quasi-harmonic to first order, on a structure that the potential relaxed and DFT didn't, at 300 K; a mean over directions"], "in_general": "The potential, not DFT, relaxes the crystal, whose phonons are calculated with it pulled and pushed. Grüneisen's relation gives the expansion, at the volume of 0 K. A potential's phonons can change erratically with strain. Which axis expands most is often wrong. The potential gives the forces and stresses. Our own scripts relax the crystal and take its compliance and force constants by finite differences, phonopy interpolates those, and the scripts sum over the modes.", "caveats": ["This first-order formula was chosen here over the full quasi-harmonic one because it matched measured expansions better, and this crystal may have been among those compared."]}, "caution": "Some of these results are doubtful; see the notes after them.", "values": {"mean_linear_thermal_expansion_at_300_K_by_a_learned_potential_in_10⁻⁶/K": 19.1, "mean_linear_thermal_expansion_from_300_to_1000_K_by_a_learned_potential_in_10⁻⁶/K": null, "mean_Grüneisen_parameter_at_300_K_by_a_learned_potential": 1.36, "thermal_pressure_coefficient_at_300_K_by_a_learned_potential_in_MPa/K": 3.37, "Reuss_bulk_modulus_at_300_K_by_a_learned_potential_in_GPa": "56.9 (and 60.3 at 0 K without vibrations)", "heat_capacity_at_constant_pressure_at_300_K_by_a_learned_potential_in_J/(K·mol_of_atoms)": 22.1, "thermal_expansion_along_a_at_300_K_by_a_learned_potential_in_10⁻⁶/K": 8.6, "thermal_expansion_along_b_at_300_K_by_a_learned_potential_in_10⁻⁶/K": 27.1, "thermal_expansion_along_c_at_300_K_by_a_learned_potential_in_10⁻⁶/K": 21.5}, "structure": {"cell": {"a": 4.126, "b": 14.478, "c": 5.817}, "sites": [["Ba", "4a", 0, 0.1479, 0], ["Mg", "4a", 0, 0.4141, 0.0365], ["F", "4a", 0, 0.079, 0.5452], ["F", "4a", 0, 0.3039, 0.2337], ["F", "4a", 0, 0.333, 0.7719], ["F", "4a", 0, 0.4754, 0.3462]], "relaxed_in": "r²SCAN", "starting_structure": "a measured one from the Crystallography Open Database"}, "notes_on_the_results": {"notes": ["Thermal expansion, quasi-harmonic to first order, in the learned potential PET-MAD, which learned r²SCAN. The potential itself relaxed the crystal, to 14.41 Å³ per atom, and every value here is for that structure, which DFT didn't relax. The phonons are on a dense mesh, with the crystal pulled and pushed a little. The axes are those of its cell in Cmc2_1, with a = 4.12, b = 14.46 and c = 5.80 Å. The values along them are very unsure: the length of our pulls alone can part two equivalent directions by 10 × 10⁻⁶/K, as it did when hcp Zr was treated as orthorhombic. It leaves out electrons, spins, defects, melting and other changes of phase, and any anharmonicity beyond the modes' shift with strain.", "At 300 K the mean linear coefficient is 19.1 × 10⁻⁶/K: 8.6 along a, 27.1 along b and 21.5 along c. The mean coefficient is 11.7 at 100 K, 16.9 at 200 K, 20.1 at 400 K and 20.6 at 500 K. By 700 K its length along an axis has changed by over 1.7%, beyond which this first-order theory isn't trusted. At face value, and if the crystal stays solid, it gives an average of 20.8 from 300 to 1000 K, which isn't counted as a result. The modes and the stiffness are kept as at 0 K, so a real crystal's coefficient usually rises further when hot.", "At 300 K the coefficient is the mean Grüneisen parameter, 1.36, times the heat capacity, 2.47 J/(K cm³), over three times the bulk modulus, 58.7 GPa by Reuss's bound, all at the volume that zero-point motion gives at 0 K. The first two multiply to the thermal pressure coefficient, by which the pressure rises at fixed volume: 3.37 MPa/K.", "The lowest third of the modes, at 108 cm⁻¹ on average and with 48% of their kinetic energy on F, have a Grüneisen parameter of 1.93, and add 10.1 × 10⁻⁶/K to the mean coefficient. For the middle third (243 cm⁻¹, 84% on F) those are 0.94 and 4.5, and for the highest (407 cm⁻¹, 68% on F) 1.12 and 4.4.", "If the cell were held, the thermal pressure would grow by 3.44 along a, 3.21 along b and 3.59 along c, in MPa/K. The compliances that turn that into strain, at the volume of 0 K, are S₁₁ = 10.3, S₂₂ = 13.5, S₃₃ = 14.0, S₁₂ = −1.84, S₁₃ = −5.83 and S₂₃ = −2.75 per TPa.", "Zero-point motion changes the static crystal's volume by +1.01%, and warming to 300 K by a further +1.18%. That takes the bulk modulus from the static crystal's 60.3 GPa to 56.9. The heat capacity at 300 K is 21.6 J/(K·mol of atoms) at constant volume, and 22.1 at constant pressure."], "on_the_method": {"caveats": ["The phonons are on a dense mesh, with the crystal pulled and pushed a little. The axes are those of its cell in Cmc2_1, with a = 4.12, b = 14.46 and c = 5.80 Å. The values along them are very unsure: the length of our pulls alone can part two equivalent directions by 10 × 10⁻⁶/K, as it did when hcp Zr was treated as orthorhombic. It leaves out electrons, spins, defects, melting and other changes of phase, and any anharmonicity beyond the modes' shift with strain."]}}, "run_times": {"this_calculation": ["The learned potential PET-MAD, relaxation (12 atoms): 16 s on 4 vCPUs (AMD EPYC).", "The learned potential PET-MAD, relaxation, and quasi-harmonic phonons in supercells (12-atom unit cell): 3.5 min on 4 vCPUs (AMD EPYC).", "Together these used 15 vCPU-minutes."]}}